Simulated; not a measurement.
{"material": "amorphous SiO₂/largely crystalline HfO₂ with an oxide layer of 50% Nb and 50% Tl", "family": "dipole layers between amorphous silica and largely crystalline hafnia", "design": {"dopant": "Nb", "codopant": "Tl", "share": 50}, "added_cations_1e14_per_cm2": {"Nb": 3.63, "Tl": 3.63}, "method": "Learned potentials made this structure. NEP89 quenched the two films, and PET-MAD relaxed them, and then, with every mass set to 25 u, melted the middle of the stack at 5000 K, held it at 3200 K for 4.5 ps, cooled it to 1400 K in 9 ps and then to 100 K, and relaxed it. r²SCAN at 500 eV (PAW, Γ point, dipole correction) then relaxed it for up to 12 steps, towards 0.12 eV/Å. Atoms tagged 0 stayed where the potentials put them, and those tagged 2 moved as one body. The undoped stacks' and crystalline oxides' values were calculated beforehand in the DFT code, with the same PAW files. A threshold shift is the vacuum step of a blank, which is the same stack with a layer of HfO₂, less this stack's.", "check_against_measurements": "This method missed its check: for six elements, differences between mean shifts were 0.32 V off, where 0.25 was allowed and predicting no change gives 0.44. That supports a large change's direction, and not its size. The other quantities are unchecked. No measured shift was compared for Nb. No measured shift was compared for Tl.", "limits": "There is no silicon channel, gate metal or fixed charge, and the layer was put at the interface by hand. The potentials have no explicit long-range electrostatics. PET-MAD's energies favour large dipoles more than r²SCAN's do, so it probably exaggerates differences between layers. The slab's free faces can set its gap. The melt's height is fixed by an assumed volume for each oxide, which the added thickness mostly repeats.", "note": "This is one small glass. Its step scatters from glass to glass by 0.6 to 1.2 V, depending on the layer, so only the mean of many is a prediction. A state's shares are as the DFT code divides it among the atoms, and another division would give other shares.", "zero_of_the_shifts": "The blank only adds HfO₂ to HfO₂, which should shift nothing, yet its vacuum step lies 0.26 ± 0.05 V from that of the stack with no layer, for an unknown cause. So the zero of these shifts is unsure by about that much, and those from the blank were mostly more negative than the measured ones.", "threshold_shift_of_all_cells_V": {"mean": -0.577, "standard_error": 0.077, "cells": 125, "mean_from_the_stack_with_no_layer": -0.313}, "r2SCAN": {"vacuum_step_hafnia_less_silica_eV": 0.72, "slab_gap_eV": 2.225, "highest_filled_state_shares": {"O": 0.82, "Si": 0.0, "Hf": 0.04, "Tl": 0.14, "Nb": 0.01}, "lowest_empty_state_shares": {"O": 0.31, "Si": 0.03, "Hf": 0.0, "Tl": 0.0, "Nb": 0.65}, "threshold_shift_V": -2.36, "largest_force_left_eV_per_angstrom": 0.416, "dopants": {"Nb": {"effective_coordination_number": 4.07, "oxygen_bond_angstrom": 1.878, "share_of_its_oxygens_on_Si": 0.41, "share_of_its_oxygens_on_Hf": 0.47}, "Tl": {"effective_coordination_number": 3.93, "oxygen_bond_angstrom": 2.673, "share_of_its_oxygens_on_Si": 0.4, "share_of_its_oxygens_on_Hf": 0.5}}, "Si_O_Si_bridges": 44, "oxygens_on_one_Si": 8, "O_O_bonds": 0}, "HSE06_on_that_structure": {"vacuum_step_hafnia_less_silica_eV": 0.715, "slab_gap_eV": 3.11}, "structure_from_the_learned_potentials": {"cell_angstrom": [10.5, 10.5, 29.0], "elements": "O O Si O Si O Si O O O O Si O Si O O Si O O O O O O Si O O O O Si O O O Si Si Si O O Si O O Si O Si O O Si Si O O Si O Si Si O Si Si O O O O O O O O O O O Si O O Si Si O O Hf Hf O O O Hf Hf O O O O Hf Hf O Hf O Hf Hf O O O O O O O Hf Hf O O O O O O O O O Hf Hf O O O Hf Hf O O Hf O Hf O O O O Hf O Hf Hf O Hf Hf O O O O O Hf O Hf O O O O Tl Tl O Nb Nb O O O Tl O O O Tl O Nb O O O Nb", "tags": "00001100111011010101000000110000100001011011001110101111010001100100101011122122111212212221211121221111211112211212122221222111222112221212122111111111111111111111", "positions_angstrom": [[2.664, 7.051, 7.288], [5.564, 3.476, 7.76], [6.219, 0.589, 6.79], [2.446, 10.055, 8.7], [4.414, 3.828, 11.663], [5.968, 9.45, 9.505], [6.163, 3.412, 6.259], [1.375, 8.033, 5.255], [8.369, 10.261, 9.818], [6.776, 6.876, 9.814], [9.003, 8.857, 11.94], [8.824, 4.387, 7.077], [5.051, 5.225, 12.168], [5.738, 1.168, 12.049], [7.292, 1.156, 7.902], [1.085, 5.295, 10.279], [5.41, 6.345, 5.766], [4.176, 7.32, 9.5], [6.736, 7.254, 5.456], [0.3, 10.025, 10.139], [0.376, 8.959, 7.507], [8.032, 5.595, 7.757], [9.531, 3.603, 8.317], [0.558, 3.048, 8.339], [3.46, 4.846, 8.338], [6.916, 9.828, 6.055], [5.079, 2.598, 12.464], [6.323, 1.311, 10.499], [0.179, 8.973, 5.908], [4.008, 6.889, 5.072], [3.392, 2.081, 8.36], [5.607, 4.732, 5.442], [1.34, 3.916, 11.09], [7.649, 8.38, 6.247], [3.836, 6.4, 8.215], [9.908, 4.815, 5.937], [5.872, 1.86, 5.793], [9.442, 10.119, 11.004], [5.21, 6.528, 7.364], [1.303, 7.781, 9.71], [8.426, 1.642, 13.022], [7.77, 8.082, 7.857], [5.577, 7.97, 10.023], [9.397, 6.769, 9.681], [9.162, 8.438, 5.61], [3.307, 0.58, 7.737], [8.044, 6.824, 8.801], [0.092, 6.775, 12.06], [0.425, 3.71, 12.392], [0.934, 4.253, 5.831], [2.817, 3.854, 11.735], [4.21, 3.451, 8.623], [6.947, 0.298, 9.38], [4.655, 0.005, 12.187], [1.085, 9.218, 8.965], [5.724, 6.604, 12.66], [0.987, 2.714, 5.209], [4.785, 3.578, 10.121], [1.383, 4.032, 7.36], [1.86, 5.415, 5.198], [4.829, 0.07, 7.486], [1.076, 2.86, 9.868], [9.418, 0.927, 11.934], [2.594, 0.757, 6.282], [7.766, 3.491, 6.278], [7.003, 0.844, 13.028], [0.278, 0.039, 5.402], [2.464, 6.873, 5.668], [5.363, 7.908, 11.655], [0.528, 1.597, 7.591], [0.35, 6.716, 10.456], [1.073, 1.298, 6.061], [7.098, 2.358, 18.978], [4.687, 0.082, 20.33], [8.928, 5.49, 19.785], [2.549, 8.786, 23.508], [1.078, 8.789, 22.114], [5.09, 8.605, 18.144], [9.049, 8.798, 21.907], [2.55, 1.784, 23.507], [9.15, 8.826, 19.81], [7.143, 5.046, 19.044], [7.639, 7.005, 16.983], [1.403, 0.038, 23.928], [9.974, 1.81, 18.169], [2.55, 5.282, 23.505], [10.466, 3.536, 22.392], [2.3, 3.626, 20.176], [7.803, 5.288, 23.492], [3.848, 7.035, 23.878], [5.212, 7.037, 22.402], [3.791, 1.866, 19.629], [3.846, 0.036, 23.883], [7.903, 10.305, 19.356], [1.885, 5.232, 18.256], [1.768, 0.032, 16.459], [9.049, 1.787, 21.91], [5.088, 7.261, 13.969], [1.081, 5.285, 22.109], [5.21, 0.037, 22.404], [3.962, 8.703, 19.859], [10.336, 8.825, 18.186], [2.343, 9.392, 18.803], [10.335, 6.984, 20.178], [3.795, 8.791, 21.922], [5.143, 7.043, 20.308], [2.662, 7.048, 19.837], [4.956, 3.543, 20.3], [2.604, 8.568, 13.158], [6.325, 8.788, 22.108], [5.214, 3.536, 22.401], [0.892, 3.516, 18.731], [9.967, 3.589, 20.208], [6.327, 1.785, 22.115], [1.928, 1.692, 18.801], [10.468, 7.037, 22.39], [1.419, 7.334, 18.19], [9.1, 7.04, 23.86], [6.657, 0.035, 23.926], [7.802, 8.788, 23.493], [9.053, 5.289, 21.907], [6.271, 6.963, 18.457], [1.402, 3.537, 23.928], [9.098, 0.04, 23.87], [3.799, 1.784, 21.921], [10.315, 0.079, 20.266], [8.746, 1.58, 19.754], [9.291, 1.823, 14.396], [7.804, 1.786, 23.498], [10.464, 0.04, 22.395], [3.847, 3.532, 23.877], [3.51, 9.64, 16.882], [0.777, 0.182, 18.128], [6.327, 5.288, 22.107], [6.658, 3.54, 23.923], [1.405, 7.034, 23.923], [9.693, 4.986, 17.978], [9.098, 3.538, 23.863], [9.22, 6.108, 16.29], [3.799, 5.283, 21.921], [3.525, 5.183, 19.696], [1.081, 1.788, 22.113], [6.659, 7.039, 23.921], [4.384, 9.815, 15.051], [2.86, 7.706, 16.887], [6.826, 0.304, 17.062], [3.649, 2.374, 15.812], [4.882, 5.548, 18.13], [9.009, 7.282, 13.061], [5.967, 3.719, 18.169], [0.513, 3.7, 15.475], [6.431, 3.517, 16.484], [4.079, 3.216, 18.076], [2.569, 5.979, 15.23], [8.227, 3.201, 12.682], [7.833, 7.32, 19.748], [7.325, 6.47, 12.644], [7.691, 3.981, 10.521], [9.087, 7.899, 14.688], [4.247, 9.003, 13.394], [9.172, 5.361, 14.325], [0.447, 6.851, 16.446], [4.308, 0.72, 17.806], [9.974, 3.631, 14.048]]}, "structure_after_r2SCAN": {"cell_angstrom": [10.5, 10.5, 29.0], "elements": "O O Si O Si O Si O O O O Si O Si O O Si O O O O O O Si O O O O Si O O O Si Si Si O O Si O O Si O Si O O Si Si O O Si O Si Si O Si Si O O O O O O O O O O O Si O O Si Si O O Hf Hf O O O Hf Hf O O O O Hf Hf O Hf O Hf Hf O O O O O O O Hf Hf O O O O O O O O O Hf Hf O O O Hf Hf O O Hf O Hf O O O O Hf O Hf Hf O Hf Hf O O O O O Hf O Hf O O O O Tl Tl O Nb Nb O O O Tl O O O Tl O Nb O O O Nb", "tags": "00001100111011010101000000110000100001011011001110101111010001100100101011122122111212212221211121221111211112211212122221222111222112221212122111111111111111111111", "positions_angstrom": [[2.664, 7.051, 7.288], [5.564, 3.476, 7.76], [6.219, 0.589, 6.79], [2.446, 10.055, 8.7], [4.381, 3.845, 11.669], [6.066, 9.476, 9.522], [6.163, 3.412, 6.259], [1.375, 8.033, 5.255], [8.464, 10.501, 9.801], [6.793, 6.891, 9.806], [8.842, 8.795, 11.715], [8.824, 4.387, 7.077], [4.893, 5.287, 12.179], [5.782, 1.224, 12.03], [7.292, 1.156, 7.902], [1.114, 5.294, 10.293], [5.41, 6.345, 5.766], [4.21, 7.362, 9.461], [6.736, 7.254, 5.456], [0.318, 9.967, 10.171], [0.376, 8.959, 7.507], [8.032, 5.595, 7.757], [9.531, 3.603, 8.317], [0.558, 3.048, 8.339], [3.46, 4.846, 8.338], [6.916, 9.828, 6.055], [5.123, 2.654, 12.456], [6.344, 1.394, 10.472], [0.179, 8.973, 5.908], [4.008, 6.889, 5.072], [3.392, 2.081, 8.36], [5.607, 4.732, 5.442], [1.318, 3.908, 11.107], [7.649, 8.38, 6.247], [3.836, 6.4, 8.215], [9.908, 4.815, 5.937], [5.872, 1.86, 5.793], [9.444, 10.119, 11.014], [5.21, 6.528, 7.364], [1.345, 7.749, 9.654], [8.487, 1.677, 13.047], [7.77, 8.082, 7.857], [5.609, 8.0, 10.02], [9.438, 6.742, 9.628], [9.162, 8.438, 5.61], [3.307, 0.58, 7.737], [8.06, 6.823, 8.802], [0.08, 6.864, 12.012], [0.399, 3.769, 12.408], [0.934, 4.253, 5.831], [2.792, 3.761, 11.728], [4.21, 3.451, 8.623], [6.989, 0.36, 9.394], [4.714, 0.047, 12.053], [1.094, 9.204, 8.972], [5.638, 6.639, 12.664], [0.987, 2.714, 5.209], [4.768, 3.612, 10.122], [1.383, 4.032, 7.36], [1.86, 5.415, 5.198], [4.829, 0.07, 7.486], [1.043, 2.857, 9.874], [9.491, 0.823, 12.076], [2.594, 0.757, 6.282], [7.766, 3.491, 6.278], [7.039, 0.908, 13.015], [0.278, 0.039, 5.402], [2.464, 6.873, 5.668], [5.346, 7.934, 11.631], [0.528, 1.597, 7.591], [0.378, 6.72, 10.438], [1.073, 1.298, 6.061], [7.19, 3.301, 18.708], [4.614, 1.0, 20.045], [8.907, 6.391, 19.61], [2.523, 9.706, 23.271], [1.052, 9.709, 21.878], [4.932, 9.39, 17.892], [9.023, 9.717, 21.671], [2.525, 2.704, 23.271], [9.118, 9.75, 19.558], [7.057, 5.994, 19.069], [7.538, 7.877, 16.84], [1.377, 0.957, 23.692], [9.978, 2.68, 17.955], [2.524, 6.202, 23.269], [10.441, 4.455, 22.156], [2.394, 4.438, 19.837], [7.778, 6.208, 23.255], [3.822, 7.955, 23.641], [5.187, 7.956, 22.166], [3.846, 2.792, 19.282], [3.821, 0.955, 23.646], [7.866, 11.228, 19.143], [1.856, 6.056, 17.999], [1.727, 0.828, 16.105], [9.024, 2.706, 21.673], [5.046, 7.351, 13.962], [1.056, 6.205, 21.872], [5.185, 0.956, 22.168], [3.832, 9.624, 19.615], [10.254, 9.752, 17.895], [2.256, 10.249, 18.492], [10.305, 7.896, 19.904], [3.769, 9.71, 21.685], [5.036, 7.966, 20.091], [2.562, 7.944, 19.555], [4.946, 4.456, 19.991], [2.628, 8.776, 13.16], [6.299, 9.707, 21.872], [5.188, 4.455, 22.165], [0.862, 4.353, 18.486], [10.012, 4.459, 20.034], [6.301, 2.704, 21.879], [2.01, 2.612, 18.325], [10.442, 7.956, 22.154], [1.214, 8.137, 17.925], [9.074, 7.96, 23.624], [6.631, 0.954, 23.69], [7.776, 9.708, 23.257], [9.027, 6.208, 21.67], [6.197, 7.858, 18.323], [1.377, 4.456, 23.692], [9.072, 0.959, 23.634], [3.773, 2.703, 21.685], [10.316, 0.979, 20.017], [8.785, 2.468, 19.548], [9.277, 1.982, 14.445], [7.779, 2.705, 23.261], [10.439, 0.959, 22.158], [3.821, 4.452, 23.641], [3.413, 10.318, 16.565], [0.781, 1.06, 17.795], [6.301, 6.208, 21.871], [6.632, 4.46, 23.686], [1.38, 7.954, 23.687], [9.579, 5.662, 17.883], [9.072, 4.458, 23.626], [8.836, 6.589, 16.169], [3.773, 6.202, 21.685], [3.501, 6.128, 19.498], [1.055, 2.707, 21.876], [6.633, 7.958, 23.685], [4.48, 10.179, 14.855], [2.609, 8.448, 16.576], [6.67, 1.058, 16.88], [3.385, 2.974, 15.563], [4.862, 6.368, 17.943], [8.894, 7.269, 12.927], [6.186, 4.693, 17.902], [0.558, 3.93, 15.435], [7.158, 5.064, 16.382], [4.534, 3.837, 17.591], [2.208, 6.589, 15.115], [8.282, 3.206, 12.593], [7.797, 8.253, 19.544], [7.225, 6.386, 12.568], [7.65, 3.985, 10.506], [8.835, 8.123, 14.423], [4.29, 9.135, 13.356], [9.214, 5.579, 14.227], [0.083, 7.428, 16.384], [4.23, 1.407, 17.42], [9.955, 3.795, 14.079]]}, "run_times": ["melt and quench of 2 cells with the learned potential PET-MAD, 64 runs (164 atoms): 2,164 to 11,485 s each on 4 vCPUs (AMD EPYC, Intel Xeon).", "r²SCAN relaxation, 126 runs (164 atoms): 118 to 1,470 s each on 16 vCPUs (AMD EPYC, Intel Xeon).", "HSE06 single point, 4 runs (164 atoms): 446 to 1,003 s each on 16 vCPUs (AMD EPYC, Intel Xeon)."]}